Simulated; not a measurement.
{"film": "Ni2Si", "face": "δ-Ni₂Si(100)", "precursor": "Ni(dmap)2", "co_reactants": ["SiCl4", "H2"], "abbreviations": {"Hdmap": "1-dimethylamino-2-propanol, C5H13NO", "dmap": "1-dimethylamino-2-propoxide, C5H12NO"}, "about": "A calculated cycle of thermal atomic layer deposition (ALD), in growth on one face of the film itself, so it says nothing of nucleation on another material. Its values are calculated, and use a measurement only where they say so. The precursor and the process may never have been tried, and volatility wasn't calculated. * marks an adsorbed species, (g) a gas and (s) a solid. Formulas show which atoms are joined, and no multiple bonds.", "caveat": "In rev-vdW-DF2's tests of this slab with Cl, CO and an adatom, a finer k-mesh than the energies' moved an energy of adsorption by up to 0.007 eV (0.5%), a wider cell (where the site was the same) by 0.009 eV (0.7%), and more held layers by 0.07 eV (5.0%), where the percentages are of those energies' mean size. The film is taken to be this form of the crystal, though it may grow in another, or be amorphous.", "series": ["Thermal ALD on δ-Ni₂Si(100) with SiCl4 and then H2, in which the metal's precursor changes", "Thermal ALD on δ-Ni₂Si(100) from Ni(dmap)2, in which the co-reactant changes", "Thermal ALD from Ni(dmap)2 and SiCl4 and then H2, in which the film or its face changes"], "conditions": "Ni(dmap)2 at 10 Pa for 2 s, then SiCl4 at 100 Pa for 10 s, then H2 at 100 Pa for 10 s, each followed by 5 s in vacuum.", "method": {"slab": "The slab was cut from the crystal at rev-vdW-DF2's lattice (a = 5.016, b = 3.715, c = 7.040 Å), and is 6.9 Å thick, with its lowest 44% of atoms held and Ni outermost. In rev-vdW-DF2 it had the lowest surface energy, by only 1 to 3%, of 57 endings of 9 low-index faces that aren't polar, each in its smallest cell, at chemical potentials midway between those of the film's equilibria with its two neighbouring solids.", "dft": "Plane-wave PAW DFT in our DFT code. Each adsorbed fragment and each step was calculated alone on a slab about 11 to 14 Å wide. Learned potentials proposed poses and paths, and rev-vdW-DF2 gave the structures and the adsorbates' harmonic vibrations. r²SCAN+rVV10, optB88-vdW and RPBE are single points on those. optB88-vdW is close kin to rev-vdW-DF2, so their agreement shows little. RPBE has no dispersion, and can leave a molecule unbound on those structures, which acts as a false barrier to its landing, so its kinetics means little for bulky precursors.", "network": "The steps were listed by rule: the loss of each ligand, the scissions of small fragments, chosen transfers of H and of ligands, and the ways to volatile products. A step outside that list may be faster. A metal complex or silane that any of our cycles doses is taken only in the pose in which it lands, even where a step makes it on the face. Some have a form that is lower by 0.2 to about 2 eV, so such a step can be far too slow. A larger ligand breaks down only by the one or two routes that a rough search with the learned potential PET-MAD found easiest, and takes H in one order. That choice matters: for one Ru precursor, adding other cycles' carbon fragments cut the growth 7 to 600 times, and the precursor's own deposition thousands of times.", "rates": "Harmonic transition-state theory, on the adsorbates' own modes less a saddle's lowest, with those under 50 cm⁻¹ raised to that, and ideal gases with their full entropy. There's no tunnelling, and equivalent paths count once. Diffusion and a molecule's landing in its adsorbed state are assumed to have no barrier. An atom joins or leaves a solid, with no barrier, as a bare adatom. On a flat face a lone one usually lies well above the solid, so the last ligand may leave more easily at a real step or island. A metal atom can also do so with one of the face's O, as at a kink, and in a further run with one halogen. Either can give etching, which may or may not be real. Where DFT's layers of a compound film's own elements, or of Al or Zn, gather into islands, atoms also pass straight between those and the solids, which can speed etching as well as growth, though a step's values are a lone adatom's. Other atoms first have to leave theirs.", "simulation": "Our own mean-field rate equations, with 15 sites a nm² and nothing fitted to measurements, ran from the clean face for up to 100 cycles. Residues can go on building up for thousands, so even a growth that isn't marked as still changing may later fall, or stop. By-products never return, one with a metal, Si or B but no C or H leaves no faster than its vapour pressure in that functional allows (where it isn't also a reactant, and the calculated solids and 100 Pa of O2 can make it up; RPBE's is often many powers of ten above the others', and can give false etching), and the face keeps its structure. In a cycle, residues stay on top and block the face, and a solid that their chemical potentials favour is only noted. The precursor was also run by itself, on the steps that all its cycles on this face share, and once more with its metal's carbides, nitrides, oxides and phosphides free to grow and one atomic layer of the film within reach. Any carbon of its own can also become graphite, with no barrier, in a third such run, and in no other. In those three its own O, and its N except on a nitride, are crowded as its other fragments are. No other solid has a surface of its own, so the model can miss the growth of an oxide that ends a real window. The cycles ended sooner only where they repeated exactly, or were very slow to integrate. Any others are marked as still changing if their deposit varied by over 5% plus 0.005 atoms a nm² in the last 30, unless they swing. A swing's mean can depend on the time steps. The metal and each calculated compound of the film's two elements can grow, with no barrier to nucleation or to mixing, though a bare metal atom reaches a compound only through its pure solid, and one atomic layer of the earlier film can react in each cycle, or in the whole of a reactant's run by itself. Many windows rest on that depth. Si or B that nothing takes up stays adsorbed, so its dose limits itself by assumption. Bare foreign adatoms that are under 1e-20 a site name no solid, unless the face also holds islands of them, or bare carbon chains.", "crowding": "A fragment's binding weakens as in DFT's layers of it, or of one with the same two or more atoms other than H, and steeply beyond the densest, which a small cell can make too sharp for a large ligand. Any other, and NH3, is raised by the layer's spreading pressure times its van der Waals footprint, and if it's volatile by at most its binding. Any attraction in DFT's layers is left out, unless single atoms gather into islands. A gas with a calculated vapour pressure counts as volatile above 1e-4 Pa, a sharp switch that can itself start or stop the growth. Only this cycle's own layers lend their curves, so another cycle on this face may crowd the same fragment differently. A molecule that may lie on top of the layer takes almost no room, so one that evaporates slowly can pile up past a layer. A metal complex's saddle is raised as its reactants are, and any other by the mean of its two sides. There are no hydrogen bonds between unlike species, so NH3 and H2O are hindered too much. In 5678 of our rev-vdW-DF2 calculations of a fragment or a saddle in a layer of another, made after this rule was chosen, the mean rise was 0.52 eV, and 0.80 eV by this rule, whose mean error was 0.50 eV (77% of the rises' mean size). 40% of those layers were of O, CO, Cl or F, and 75% on pure metals. A full layer can jam, since a step's products need their whole size in it, which can give a false lack of growth. Growth can be very sensitive to those sizes: making one residue 7% smaller cut one cycle's a hundredfold, and giving fragments that differ only in H their own sizes, in place of one, moved some onsets by over 200 K, in several functionals alike. The model also assumes that H crowds only H, that bare metal atoms crowd only each other, that a co-reactant's own O, N, halogen, Si, B, Al or Zn species crowd only each other (but for O beside a halide or oxide precursor), and that all the rest crowd each other. In DFT's layers those groups do crowd each other. The assumption stands in for a real layer's defects and for reactions on top of it, so the groups' amounts can add up to more than a real face holds. One further run has a single group. Where a layer was calculated in two cells, and its lone fragment binds more strongly in the wider one than in the narrower, that gain is left out, as is any smaller repulsion."}, "checks_against_measurements": ["This model missed our pass mark against published processes (70% of each outcome right, and temperatures within 50 K, better than guessing their median and 75% in order). So did an earlier version, whose cases guided its changes. It ran at its own doses, on flat faces, and is fitted to no case, but wasn't built blind to any. Growth counted, self-limited or not, at any temperature that the paper tried, unless one foreign solid stayed favoured. The figures are rev-vdW-DF2's. Its new cases are too few for a pass. Of 6 processes that grew the metal, it grew it in 3, but all of those are just old cases with one more dose. In 6 that grew an oxide or a nitride, it grew no metal, but nothing else either. For 7 precursors, its temperatures of decomposition were a mean 219 K from the published ones (42% of the absolute temperature; +162 K with its sign), or 120 K (23%; +40 K) if their carbon can become graphite, against 85 K for guessing their median. Many of the published ones are only upper bounds, and one is disputed. On the old cases, which are no test of the changes, it grew the metal in 19 of the 24 that did (RPBE in 4, and rev-vdW-DF2 in 2 if every adsorbate crowds every other), and wrongly in 3 of the 11 that didn't. It was off by 78 K (16%; +58 K) in 18 lowest reported temperatures of growth, against 47 K for guessing, and by 267 K (50%; +255 K) in 8 of decomposition, or 126 K (24%; +37 K) with graphite, against 86 K. Temperatures outside 50 to 650 °C count as those ends, and without graphite 9 of the 15 precursors didn't decompose below 650 °C. Most of the processes that grew the metal burn the ligands of Ru, Rh or Ir, and none confirms the model's growth from a chloride, or of a silicide or an aluminide.", "Against the tabulated enthalpies of 26 whole reactions of 12 precursors (halides, carbonyls and RuO₄), for each molecule of precursor, the mean absolute error was 1.57 eV (47% of the mean size) in rev-vdW-DF2, 1.59 (47%) in r²SCAN+rVV10, 1.94 (57%) in optB88-vdW and 1.76 (52%) in RPBE. Every one was too far uphill in every method, so the methods' spread doesn't show this error. VASP repeated three of them in all but RPBE, and was a further 0.05 to 0.36 eV uphill (2% to 13% of the error). In rev-vdW-DF2, 93 differences between them of over 0.3 eV (5.1 on average) were 15% off, and 95% had the right sign. So rev-vdW-DF2 missed our pass mark (0.5 eV and 15%). For 3 that burn two precursors' ligands, the mean absolute error was 5.53 eV (8.9% of the mean size) in rev-vdW-DF2, 4.46 (7.1%) in r²SCAN+rVV10, 5.67 (9.1%) in optB88-vdW and 4.88 (7.8%) in RPBE. So rev-vdW-DF2 missed our pass mark (the same).", "Against 15 barriers of small molecules on Ru, Rh, Ir and NiAl, derived from measurements (three are those of functionals that match molecular beams, one of them RPBE), the mean absolute error was 0.41 eV (46% of the mean size) in rev-vdW-DF2, 0.50 (55%) in r²SCAN+rVV10, 0.35 (39%) in optB88-vdW and 0.16 (18%) in RPBE. On average rev-vdW-DF2 put the 7 from the gas 0.56 eV (77%) too low, the 5 splittings on the surface 0.29 eV (31%) too low and the 3 recombinations 0.28 eV (22%) too high. In rev-vdW-DF2, 29 differences between them of over 0.2 eV (0.87 on average) were 58% off, and 86% had the right sign. So rev-vdW-DF2 missed our pass mark (0.2 eV and 25%, with differences under 50% off and 85% right in sign). RPBE met it. Trends between faces are barely tested. No measured case had a halogen, a precursor or a large ligand, or was on Mo or a silicide.", "Against 9 binding energies of H, O and small molecules on Ru, Rh and Ir, derived from measurements, the mean absolute error was 0.33 eV (29% of the mean size) in rev-vdW-DF2, 0.49 (43%) in r²SCAN+rVV10, 0.33 (29%) in optB88-vdW and 0.29 (25%) in RPBE. In rev-vdW-DF2, all of them were too strong. RPBE's error is mostly that of NH₃ and two alkanes, which it binds too weakly or not at all. In rev-vdW-DF2, 7 differences between them of over 0.2 eV (0.61 on average) were 25% off, and 100% had the right sign. So rev-vdW-DF2 missed our pass mark (0.2 eV and 25%, with differences under 50% off and 85% right in sign). Trends between faces are barely tested. No measured case had a halogen, a precursor or a large ligand, or was on Mo or a compound."], "this_network": {"fragments": 126, "steps": {"with a saddle": 185, "with no saddle on their lowest proposed path": 2, "with an estimated top": 1, "dropped, since a fragment of theirs falls apart by itself": 1}, "layers": 23}, "how_steps_are_given": "Each functional's list is the reaction energy and the barrier (electronic, in eV), and log10 of the rate constant per second at 200, 300 and 400 °C. All are for the bare face, and count from reactants that lie apart, so crowding changes them. A rate is the constant times each reactant's coverage, and a landing's is for one site at its dose's pressure. The bonds and the prefactor are rev-vdW-DF2's, and the prefactor goes with the electronic barrier at 300 °C. The lists of fastest steps rank only scissions, chosen transfers and desorption, and not additions or most other reverse steps, which may be faster.", "cycle": {"simulation": "rev-vdW-DF2's at 250 °C", "outcome": "self-limited growth, off the film's composition", "its last cycle's balance for each Ni atom, to two figures, without traces but with side reactions, which an endless supply of gas can make huge": "Ni(dmap)2(g) + 0.17 SiCl4(g) → 0.14 Ni3Si(s) + 0.51 Ni(s) + 1.4 CH3N(CH3)CH2C(CH3)O(g) + 0.51 CH3CHCH2(g) + 0.08 CH2CO(g) + 0.052 C2H4(g) + 0.55 HCN(g) + 0.075 CO(g) + 0.78 H2(g) + 0.24 CH4(g) + 0.67 HCl(g) + 0.38 H2O(g)", "route": "One closed route along that cycle's net flows, for one unit of Ni. Others run beside it, so its net reaction needn't be the balance. On balance this route takes up no SiCl4 and H2.", "net": {"reaction": "Ni(dmap)2(g) → Ni(s) + 2 CH3N(CH3)CH2C(CH3)O(g) + H2(g)", "electronic energy, and free energy at 200, 300 and 400 °C with each gas at 1 bar, in eV": {"rev-vdW-DF2": [1.03, -1.21, -1.61, -2.01], "r²SCAN+rVV10": [1.39, -0.84, -1.24, -1.64], "optB88-vdW": [1.13, -1.11, -1.51, -1.9], "RPBE": [0.17, -2.07, -2.47, -2.86]}, "agreement": "The functionals agree on the sign at 300 °C, where they differ by up to 1.23 eV, or 72% of its mean size.", "by_other_methods": {"about": "Enthalpy at 298 K, partly from measurement. The gases and the solid's free atoms are in each method, in Gaussians, with rev-vdW-DF2's vibrations. The atoms condense by their elements' measured enthalpies of sublimation (CRC Handbook, 2000), and a compound forms from its elements in rev-vdW-DF2. It has no spin–orbit coupling, whose lowering of a heavy atom would put deposition further downhill. No rate or simulation uses it. Against the tabulated enthalpies of 12 reductions of gaseous halides and oxides by H₂, the mean absolute error was 0.46 eV (20% of the mean size) in ωB97M-V, 0.55 (23%) in ωB97M(2) and 0.35 (15%) in CCSD(T). So ωB97M-V missed our pass mark (0.5 eV and 15%). On the 26 reactions by which the slabs' methods were checked, the mean absolute error was 0.72 eV (21% of the mean size) in ωB97M-V, 0.85 (25%) in ωB97M(2) and 0.32 (9.4%) in CCSD(T). On the 3 that burn ligands, the mean absolute error was 1.68 eV (2.7% of the mean size) in ωB97M-V, 1.68 (2.7%) in ωB97M(2) and 0.32 (2.1%) in CCSD(T) (on the 1 that gave a value). No scored case had Rh or Ir. The double hybrid ωB97M(2) can break down on Ni and Co complexes: it gives 4.0 eV for Ni(CO)4 → Ni + 4 CO, over twice CCSD(T)'s 1.9. No scored case had Co.", "enthalpy_at_25_°C_eV": {"CCSD(T)": 1.46, "ωB97M-V": 0.66, "ωB97M(2)": 1.64}}}, "doses": [{"dose": "Ni(dmap)2", "sum": "Ni(dmap)2(g) → Ni(s) + 2 CH3N(CH3)CH2C(CH3)O(g) + H2(g)", "steps": [{"step": "Ni(dmap)2(g) → Ni(dmap)2*", "rev-vdW-DF2": [-2.64, 0.0, 3.7, 3.7, 3.6], "r²SCAN+rVV10": [-3.05, 0.0, 3.7, 3.7, 3.6], "optB88-vdW": [-2.81, 0.0, 3.7, 3.7, 3.6], "RPBE": [-0.37, 0.0, 1.3, 0.8, 0.5]}, {"step": "Ni(dmap)2* → Ni(dmap)* + dmap*", "note": "Its top is the highest of several saddles.", "rev-vdW-DF2": [-1.8, 0.43, 9.4, 10.1, 10.6], "r²SCAN+rVV10": [-1.67, 0.63, 7.2, 8.3, 9.1], "optB88-vdW": [-1.76, 0.52, 8.4, 9.3, 10.0], "RPBE": [-1.87, 0.52, 8.4, 9.3, 10.0], "bonds_at_the_saddle": "Ni–O 3.12 Å", "log10_prefactor": 13.9}, {"step": "Ni(dmap)* → Ni(CH3N(CH3)CH2C(CH3)O)* + H*", "rev-vdW-DF2": [0.35, 0.81, 6.6, 7.9, 8.8], "r²SCAN+rVV10": [0.28, 0.79, 6.8, 8.1, 8.9], "optB88-vdW": [0.5, 0.89, 5.8, 7.2, 8.2], "RPBE": [0.46, 0.84, 6.3, 7.6, 8.6], "bonds_at_the_saddle": "C–H 1.93 Å", "log10_prefactor": 15.0}, {"step": "Ni(CH3N(CH3)CH2C(CH3)O)* → Ni* + CH3N(CH3)CH2C(CH3)O*", "note": "Its lowest proposed path had no saddle. Any further barrier is the height of a pose on that path over the lowest one.", "rev-vdW-DF2": [0.07, 0.4, 8.3, 9.1, 9.6], "r²SCAN+rVV10": [0.12, 0.49, 7.3, 8.2, 8.9], "optB88-vdW": [0.05, 0.35, 8.8, 9.5, 9.9], "RPBE": [0.02, 0.27, 9.7, 10.2, 10.5], "log10_prefactor": 12.6}, {"step": "dmap* → CH3N(CH3)CH2C(CH3)O* + H*", "rev-vdW-DF2": [0.53, 1.1, 2.9, 4.7, 6.0], "r²SCAN+rVV10": [0.53, 1.14, 2.5, 4.4, 5.8], "optB88-vdW": [0.61, 1.17, 2.2, 4.1, 5.5], "RPBE": [0.43, 1.19, 2.0, 4.0, 5.4], "bonds_at_the_saddle": "C–H 1.65 Å", "log10_prefactor": 14.4}, {"step": "CH3N(CH3)CH2C(CH3)O* → CH3N(CH3)CH2C(CH3)O(g)", "times": "2", "rev-vdW-DF2": [2.02, 2.02, -0.7, 2.9, 5.3], "r²SCAN+rVV10": [2.35, 2.35, -4.2, 0.0, 2.9], "optB88-vdW": [2.06, 2.06, -1.1, 2.5, 5.0], "RPBE": [0.53, 0.53, 13.0, 13.1, 13.1], "log10_prefactor": 20.6}, {"step": "2 H* → H2*", "rev-vdW-DF2": [-0.04, 0.4, 9.3, 10.1, 10.7], "r²SCAN+rVV10": [-0.05, 0.37, 9.7, 10.4, 10.9], "optB88-vdW": [-0.09, 0.4, 9.4, 10.2, 10.7], "RPBE": [-0.01, 0.47, 8.7, 9.6, 10.2], "bonds_at_the_saddle": "H–H 1.59 Å", "log10_prefactor": 13.7}, {"step": "H2* → H2(g)", "rev-vdW-DF2": [0.58, 0.58, 9.0, 9.9, 10.6], "r²SCAN+rVV10": [0.73, 0.73, 7.4, 8.6, 9.5], "optB88-vdW": [0.52, 0.52, 9.7, 10.5, 11.1], "RPBE": [0.37, 0.37, 11.2, 11.7, 12.1], "log10_prefactor": 15.0}, {"step": "Ni* → Ni(s)", "reaction_energy_eV": {"rev-vdW-DF2": -0.06, "r²SCAN+rVV10": -0.2, "optB88-vdW": -0.02, "RPBE": 0.08}}]}]}, "competing_reactions": {"fastest_steps_of_each_reactant_and_ligand": {"Ni(dmap)2*": [{"step": "Ni(dmap)2* → Ni(dmap)* + dmap*", "values": "as above"}, {"step": "Ni(dmap)2* → Ni(CH3N(CH3)CH2C(CH3)O)(dmap)* + H*", "rev-vdW-DF2": [-0.62, 1.15, 2.6, 4.5, 5.8], "r²SCAN+rVV10": [-0.58, 1.13, 2.8, 4.6, 5.9], "optB88-vdW": [-0.43, 1.28, 1.3, 3.4, 4.8], "RPBE": [-0.24, 1.28, 1.3, 3.3, 4.8], "bonds_at_the_saddle": "C–H 1.63 Å", "log10_prefactor": 14.6}, {"step": "Ni(dmap)2* → Ni(CH3N(CH2)CH2CH(CH3)O)(dmap)* + H*", "rev-vdW-DF2": [-0.54, 1.11, 2.4, 4.2, 5.5], "r²SCAN+rVV10": [-0.54, 1.2, 1.4, 3.4, 4.8], "optB88-vdW": [-0.28, 1.19, 1.6, 3.5, 4.9], "RPBE": [0.04, 1.22, 1.2, 3.3, 4.7], "bonds_at_the_saddle": "C–H 1.58 Å", "log10_prefactor": 14.0}, {"step": "Ni(dmap)2* → Ni(dmap)2(g)", "rev-vdW-DF2": [2.64, 2.64, -8.8, -4.0, -0.7], "r²SCAN+rVV10": [3.05, 3.05, -13.1, -7.6, -3.7], "optB88-vdW": [2.81, 2.81, -10.5, -5.5, -1.9], "RPBE": [0.37, 0.37, 13.0, 13.1, 13.1], "log10_prefactor": 19.2}], "SiCl4*": [{"step": "SiCl4* → SiCl3* + Cl*", "rev-vdW-DF2": [-1.15, 0.4, 8.4, 9.1, 9.6], "r²SCAN+rVV10": [-1.18, 0.45, 7.9, 8.7, 9.3], "optB88-vdW": [-1.1, 0.44, 8.0, 8.8, 9.3], "RPBE": [-1.02, 0.5, 7.3, 8.2, 8.8], "bonds_at_the_saddle": "Si–Cl 2.08 Å", "log10_prefactor": 12.6}, {"step": "SiCl4* → SiCl4(g)", "rev-vdW-DF2": [0.95, 0.95, 6.8, 8.4, 9.4], "r²SCAN+rVV10": [1.14, 1.14, 4.7, 6.6, 8.0], "optB88-vdW": [0.99, 0.99, 6.4, 8.0, 9.1], "RPBE": [-0.09, 0.0, 13.0, 13.1, 13.1], "log10_prefactor": 16.7}], "H2*": [{"step": "H2* → 2 H*", "rev-vdW-DF2": [0.04, 0.44, 9.3, 10.0, 10.5], "r²SCAN+rVV10": [0.05, 0.41, 9.6, 10.2, 10.7], "optB88-vdW": [0.09, 0.48, 8.9, 9.6, 10.2], "RPBE": [0.01, 0.48, 8.9, 9.7, 10.2], "bonds_at_the_saddle": "H–H 1.59 Å", "log10_prefactor": 13.9}, {"step": "H2* → H2(g)", "values": "as above"}], "dmap*": [{"step": "dmap* → CH3N(CH2)CH2CH(CH3)O* + H*", "rev-vdW-DF2": [0.41, 1.04, 3.4, 5.1, 6.2], "r²SCAN+rVV10": [0.38, 1.0, 3.7, 5.3, 6.5], "optB88-vdW": [0.51, 1.12, 2.5, 4.3, 5.6], "RPBE": [0.53, 1.17, 1.9, 3.9, 5.2], "bonds_at_the_saddle": "C–H 1.73 Å", "log10_prefactor": 14.2}, {"step": "dmap* → CH3N(CH3)CH2C(CH3)O* + H*", "values": "as above"}]}, "the_precursor_alone": {"about": "One dose and purge of the precursor on the clean face at 400 °C, in rev-vdW-DF2's simulation.", "gases_given_off_less_taken_up_per_nm2": {"H2(g)": 21, "CH3N(CH3)CH2C(CH3)O(g)": 8.1, "Ni(dmap)2(g)": -6.2, "HCN(g)": 4.2, "CO(g)": 1.9, "CH4(g)": 0.66, "C2H2(g)": 0.27}, "left_on_each_nm2": {"CHCHC*": 4.5, "Ni*": 2.5, "O*": 2.2, "SiOCH(CH2N(CH3)2)(CH3)*": 0.23}, "one_of_its_routes": "Ni(dmap)2(g) → Ni* + 2 CH3N(CH3)CH2C(CH3)O(g) + H2(g)", "steps": [{"step": "Ni(dmap)2(g) → Ni(dmap)2*", "values": "as above"}, {"step": "Ni(dmap)2* → Ni(dmap)* + dmap*", "values": "as above"}, {"step": "Ni(dmap)* → Ni(CH3N(CH3)CH2C(CH3)O)* + H*", "values": "as above"}, {"step": "Ni(CH3N(CH3)CH2C(CH3)O)* → Ni* + CH3N(CH3)CH2C(CH3)O*", "values": "as above"}, {"step": "dmap* → CH3N(CH3)CH2C(CH3)O* + H*", "values": "as above"}, {"step": "CH3N(CH3)CH2C(CH3)O* → CH3N(CH3)CH2C(CH3)O(g)", "times": "2", "values": "as above"}, {"step": "2 H* → H2*", "values": "as above"}, {"step": "H2* → H2(g)", "values": "as above"}]}, "by_thermodynamics": {"about": "Each reactant's most favourable overall reaction by itself or with the film, whatever its rate, among the calculated solids and this network's gases, by rev-vdW-DF2's free energy at 300 °C.", "Ni(dmap)2": {"reaction": "179/14 Ni2Si(s) + Ni(dmap)2(g) → 6/7 Ni31Si12(s) + 1/2 Si3N4(s) + SiO2(s) + 4 C(s) + 6 CH4(g)", "electronic energy, and free energy at 200, 300 and 400 °C with each gas at 1 bar, in eV": {"rev-vdW-DF2": [-9.28, -13.01, -13.67, -14.32], "r²SCAN+rVV10": [-9.88, -13.6, -14.26, -14.91], "optB88-vdW": [-10.15, -13.87, -14.53, -15.18], "RPBE": [-9.22, -12.95, -13.61, -14.25]}, "agreement": "The functionals agree on the sign at 300 °C, where they differ by up to 0.92 eV, or 7% of its mean size."}, "SiCl4": "none", "H2": "none"}, "decomposition_in_the_gas": {"method": "Single points in Gaussian bases in our DFT code, on PBE0-D3(BJ) structures, for the single steps that a search with the learned potential OrbMol-v2 found likeliest. Saddles have transition-state theory's rates, and bonds that break without one a ceiling, from rejoining at every collision. The rates are for 10 Pa of the vapour in 100 Pa of N2, and are forward ones alone, so less is lost where the products rejoin. Surfaces, chains and routes of several steps aren't counted, and can be far faster. Against 5 measured rates of silanes' and aluminium alkyls' eliminations at high pressure, the rates were off by a mean factor of 18.1 in ωB97M-V, 19.8 in PBE0-D3(BJ) and 86.0 in r²SCAN-D4. As free-energy barriers, in ωB97M-V, 8 differences between them of over 0.2 eV (0.68 on average) were 29% off, and 100% had the right sign. So ωB97M-V missed our pass mark (tenfold, with differences under 50% off and 85% right in sign). No transition metal's rate was checked, nor the slowing at low pressure. These rates aren't in the simulation.", "Ni(dmap)2": {"fastest_at_400_°C": "Ni(dmap)2 → NiH(dmap) + CH3N(CH3)CH2C(CH3)O", "doubts": ["Some of these results are doubtful; see the notes after them."], "log10 of the calculated channels' forward rate per second at 200, 300 and 400 °C": {"ωB97M-V": [-4.7, -1.4, 0.9], "PBE0-D3(BJ)": [-3.3, -0.3, 1.9], "r²SCAN-D4": [-3.3, 0.2, 2.5], "ωB97M(2)": [-8.7, -3.2, 0.1], "CCSD(T)": [-6.8, -1.6, 0.8]}, "notes_on_the_results": {"doubts": ["The total lacks Ni(dmap)2 → Ni(dmap)(CH3) + CH3N(CH3)CH2CHO, which has no rate but may be faster.", "The fastest channel, Ni(dmap)2 → NiH(dmap) + CH3N(CH3)CH2C(CH3)O, needs a change of spin, so its real rate may be lower by many powers of ten.", "ωB97M-V's energy of Ni(dmap)2 → NiH(dmap) + CH3N(CH3)CH2C(CH3)O is 44 kJ/mol below CCSD(T)'s 293 (both electronic), so the main value is unsure.", "The energy of Ni(dmap)2 → NiH(dmap) + CH3N(CH3)CH2C(CH3)O by ωB97M(2) lies 49 kJ/mol outside the other functionals' 243 to 262 (all electronic). Either side may be wrong."]}}, "SiCl4": {"fastest_at_400_°C": "SiCl4 → SiCl3 + Cl", "log10 of a ceiling on the calculated channels' forward rate per second at 200, 300 and 400 °C": {"ωB97M-V": [-33.7, -25.2, -19.3], "PBE0-D3(BJ)": [-31.8, -23.6, -18.0], "r²SCAN-D4": [-31.6, -23.5, -17.9], "ωB97M(2)": [-33.3, -24.9, -19.1], "CCSD(T)": [-32.7, -24.4, -18.6]}}, "H2": {"fastest_at_400_°C": "H2 → 2 H", "log10 of a ceiling on the calculated channels' forward rate per second at 200, 300 and 400 °C": {"ωB97M-V": [-39.8, -31.6, -25.8], "PBE0-D3(BJ)": [-38.0, -30.1, -24.5], "r²SCAN-D4": [-39.4, -31.3, -25.6], "ωB97M(2)": [-39.8, -31.6, -25.8], "CCSD(T)": [-40.2, -31.9, -26.1]}}}}, "simulated_growth": {"about": "Simulated every 25 °C. Growth is the metal's atoms a nm² in the last cycle, and counts from 0.15. It's unlimited, as in chemical vapour deposition, if it's over 30 or if a dose of the precursor by itself still deposits over a quarter as much after 200 to 1,900 s of it, on the shared steps, which lack any traps or routes that this cycle's add. That deposit may then still be changing, by tenfold or more. What one reactant deposits otherwise is named at about that share, and etching is a net loss of the metal. Such rates assume an endless supply of gas. Self-limited growth needn't be saturated, since the cycle may clear the residues that stop a reactant by itself. A window is where growth is self-limited, the metal's share of the deposit is within 9 at.% of the film's, the precursor doesn't go on depositing with its residues, and no foreign solid is named. One is named only if it's favoured at the end of every dose (in unlimited growth, of the precursor's), among the elements and the incomplete set of compounds, nearly all binary, that were calculated. The face also has to hold over one atom a nm² of each of its foreign elements, even if only in whole ligands, so a solid may be favoured within a window too. Of several, the one that gains most for each of its atoms is named, though another may be more stable. Where the cycles swing, and no solid passes that test in all of them, one that passes it in over half of them is named. Wherever growth passed those tests as self-limited, up to five cycles were also run with the precursor's dose 100 times as long, and likewise with that of any co-reactant with Al or Zn. The precursor's part of a deposit is its metal, and that co-reactant's is all the rest. Unless that part was then under 4.5 atoms a nm², or under 7.5 times the usual growth, whole runs followed with the dose 10 and 100 times as long, and one that swings gives its mean. A rise from one length to the next is steep if each usual dose's length adds over 0.15 atoms a nm², and over a quarter of the usual growth. Growth doesn't count as self-limited where that part passes 45 atoms a nm² (80 for the precursor on a metal, with a co-reactant of Si or B, or with one of Al or Zn where the precursor alone deposits under 0.15) with or after a steep rise, even if it then levels off. Where the hundredfold dose gave under 45, but over 13.5 and over 22.5 times the usual growth, a dose 1,000 times as long was run too, which counts only if its own rise is steep. All those runs start from the clean face, which a longer dose can poison sooner, so a rise can be missed. The amounts are given up to 400 °C, and not for the further runs. All four functionals put every checked deposition from a halide, a carbonyl or RuO4 too far uphill, by about half of its enthalpy's mean size, so a lack of growth, or etching, may be false even where they agree.", "doubt": "Any metal from the precursor by itself grows at this compound face's rates, though it would soon cover the face, so such growth may be false. The precursor's carbon has no sink in the model's main runs, so any that stays shuts the face, and limits the growth by assumption. A lack of deposition by the precursor alone, or a window's upper end, is therefore no sign that it's stable. In the other limit, if its carbon can also become graphite with no barrier, which may be too easy, the precursor alone first goes on depositing at 425 °C in rev-vdW-DF2. Only bare C atoms and chains become graphite, so any other fragments can jam the face, and delay that by over 100 K. At 100 °C in r²SCAN+rVV10 the cycles don't settle, but swing, and their mean is given. Such swings need the model's uniform layer, and may not be real.", "rev-vdW-DF2": {"outcomes": {"50 °C": "self-limited growth, off the film's composition, with solid SiO2 favoured", "75 °C": "no growth of Ni2Si", "100 to 125 °C": "self-limited growth, off the film's composition", "150 °C": "self-limited growth, off the film's composition, with solid C favoured", "175 to 400 °C": "self-limited growth, off the film's composition", "425 to 450 °C": "self-limited growth", "475 °C": "unlimited growth, with solid SiO2 favoured", "500 to 625 °C": "unlimited growth, off the film's composition, with solid C favoured", "650 °C": "unlimited growth, off the film's composition, with solid C favoured; the precursor by itself deposits more if its residues can form Ni3C (which is unstable to its elements at 300 °C, and so stands for an impure film)"}, "°C": [100, 150, 200, 250, 300, 350, 400], "Ni in a cycle": [0.16, 5.0, 5.7, 6.2, 8.5, 7.2, 6.3], "Si in a cycle": [0.031, 0.38, 0.57, 1.0, 1.5, 1.7, 1.8], "Ni from the precursor alone, with no sink for its carbon": [0, 0, 0.026, 0, 0, 0], "Ni from the precursor alone, if its residues can form solids, and its carbon graphite, with no barrier": [0, 0, 0.027, 0, 0, 0, 0.051], "atoms a nm² in a cycle with longer doses of Ni(dmap)2": {"50 °C, where a longer dose's amounts are still changing": {"times as long": [1, 10, 100], "Ni": [0.3, 2.2, 2.4]}}, "still_changing_in_the_last_cycle": "50 to 75 °C", "earlier_cycles_that_did_grow_where_the_last_doesn't,_if_ten_or_more": {"75 °C": 63}, "C left in broken ligands by its first dose": [16, 15, 13, 12, 15, 15, 14]}, "r²SCAN+rVV10": {"outcomes": {"50 to 75 °C": "no growth of Ni2Si, with solid SiO2 favoured", "125 °C": "no growth of Ni2Si, with solid SiO2 favoured", "150 °C": "self-limited growth", "175 to 200 °C": "self-limited growth, off the film's composition", "225 °C": "self-limited growth", "250 °C": "self-limited growth, off the film's composition", "275 to 300 °C": "self-limited growth", "325 to 475 °C": "self-limited growth; a dose converts or removes nearly all of the main solid within reach, so the amounts may depend on that assumed depth", "500 °C": "unlimited growth, with solid C favoured; a dose converts or removes nearly all of the main solid within reach, so the amounts may depend on that assumed depth; the precursor by itself deposits more if its residues can form Ni3C (which is unstable to its elements at 300 °C, and so stands for an impure film)", "525 to 550 °C": "unlimited growth, with solid C favoured", "575 to 650 °C": "unlimited growth, with solid C favoured; the precursor by itself deposits more if its residues can form Ni3C (which is unstable to its elements at 300 °C, and so stands for an impure film)"}, "°C": [100, 150, 200, 250, 300, 350, 400], "Ni in a cycle": [0.019, 0.99, 3.4, 4.2, 3.9, 3.8, 3.5], "Si in a cycle": [0.011, 0.34, 0.58, 0.75, 1.7, 1.8, 1.7], "Ni from the precursor alone, with no sink for its carbon": [0, 0, 0, 0, 0, 0, 0], "Ni from the precursor alone, if its residues can form solids, and its carbon graphite, with no barrier": [0, 0.015, 0.015, 0.012, 0.013, 0.014, 0.021], "still_changing_in_the_last_cycle": "50 to 75 and 125 °C", "earlier_cycles_that_did_grow_where_the_last_doesn't,_if_ten_or_more": {"50 °C": 34, "75 °C": 22, "125 °C": 12}, "where_the_layer_swings_from_cycle_to_cycle_so_that_the_last_ones'_mean_is_given": "100 °C", "C left in broken ligands by its first dose": [16, 14, 14, 13, 14, 14, 14], "at_125_°C_where_the_cycles_give_no_growth": {"most_limiting_step": "CH2CHCHNC* → CH2CHCH* + CN*, in the dose and purge of SiCl4. Its barrier on the bare face is 0.98 eV. Made ten times faster both ways, it raises the growth a few cycles later from 0.029 to 0.24, the most of 2 tried that pile up no residue. Over the last 20 of 200 more cycles the mean growth is 0.48 with that haste, and 0.036 without."}}, "optB88-vdW": {"outcomes": {"50 °C": "self-limited growth, off the film's composition, with solid SiO2 favoured", "75 to 125 °C": "no growth of Ni2Si", "150 °C": "self-limited growth, with solid SiO2 favoured", "175 °C": "self-limited growth, off the film's composition, with solid C favoured", "200 to 425 °C": "self-limited growth, off the film's composition", "450 °C": "self-limited growth", "475 to 500 °C": "unlimited growth, off the film's composition, with solid SiO2 favoured", "525 to 650 °C": "unlimited growth, off the film's composition, with solid C favoured"}, "°C": [100, 150, 200, 250, 300, 350, 400], "Ni in a cycle": [0.066, 0.29, 10, 11, 13, 12, 10], "Si in a cycle": [0.014, 0.64, 1.2, 1.6, 1.8, 1.8], "Ni from the precursor alone, with no sink for its carbon": [0, 0, 0.027, 0, 0, 0, 0.058], "Ni from the precursor alone, if its residues can form solids, and its carbon graphite, with no barrier": [0, 0, 0.029, 0, 0, 0, 0.048], "atoms a nm² in a cycle with longer doses of Ni(dmap)2": {"50 °C, where a longer dose's amounts are still changing": {"times as long": [1, 10, 100], "Ni": [1.2, 3.5, 16]}}, "still_changing_in_the_last_cycle": "75 to 125 °C", "earlier_cycles_that_did_grow_where_the_last_doesn't,_if_ten_or_more": {"75 °C": 72, "100 °C": 14, "125 °C": 81}, "C left in broken ligands by its first dose": [15, 16, 14, 11, 14, 15, 15]}, "RPBE": {"outcomes": {"50 to 575 °C": "no growth of Ni2Si", "600 to 650 °C": "etching"}, "°C": [100, 150, 200, 250, 300, 350, 400], "Ni in a cycle": [0, 0.0072, 0.011, 0.017, 0.025, 0.038, 0.056], "Si in a cycle": [0, 0, 0, 0, 0, 0.014, 0.028], "Ni from the precursor alone, with no sink for its carbon": [0, 0, 0, 0, 0.0057, 0, 0], "Ni from the precursor alone, if its residues can form solids, and its carbon graphite, with no barrier": [0, 0, 0, 0, 0, 0.0092, 0], "C left in broken ligands by its first dose": [0.0094, 0.024, 0.034, 0.042, 0.054, 0.065, 0.071], "at_400_°C_where_the_cycles_give_no_growth": {"left_on_each_nm2": {"Si*": 0.42, "Ni*": 0.094}, "most_limiting_step": "Ni(dmap)2* → Ni(dmap)* + dmap*, in the dose and purge of Ni(dmap)2. Its barrier on the bare face is 0.52 eV. Made ten times faster both ways, it raises the growth a few cycles later from 0.056 to 0.35, the most of 33 tried that pile up no residue. Over the last 20 of 200 more cycles the mean growth is 0.53 with that haste, and 0.056 without."}}, "rev-vdW-DF2, if every adsorbate crowds every other": {"50 °C": "self-limited growth, off the film's composition, with solid SiO2 favoured", "75 °C": "unlimited growth, off the film's composition, with solid SiO2 favoured", "100 °C": "no growth of Ni2Si, with solid SiO2 favoured", "125 to 150 °C": "self-limited growth, off the film's composition", "175 to 300 °C": "unlimited growth, off the film's composition, with solid C favoured", "325 to 425 °C": "self-limited growth, off the film's composition", "450 °C": "unlimited growth, off the film's composition, with solid SiO2 favoured", "475 °C": "unlimited growth, off the film's composition, with solid SiO2 favoured; the precursor by itself deposits more if its residues can form Ni3C (which is unstable to its elements at 300 °C, and so stands for an impure film)", "500 to 525 °C": "unlimited growth, off the film's composition, with solid C favoured", "550 to 600 °C": "unlimited growth, off the film's composition, with solid C favoured; the precursor by itself deposits more if its residues can form Ni3C (which is unstable to its elements at 300 °C, and so stands for an impure film)", "625 to 650 °C": "unlimited growth, off the film's composition, with solid C favoured"}, "rev-vdW-DF2, if a metal atom can join or leave the film with one halogen, as at a kink": {"50 °C": "self-limited growth, off the film's composition, with solid SiO2 favoured", "75 °C": "no growth of Ni2Si", "100 to 125 °C": "self-limited growth, off the film's composition", "150 °C": "self-limited growth, off the film's composition, with solid C favoured", "175 to 400 °C": "self-limited growth, off the film's composition", "425 to 450 °C": "self-limited growth", "475 °C": "unlimited growth, with solid SiO2 favoured", "500 to 625 °C": "unlimited growth, off the film's composition, with solid C favoured", "650 °C": "unlimited growth, off the film's composition, with solid C favoured; the precursor by itself deposits more if its residues can form Ni3C (which is unstable to its elements at 300 °C, and so stands for an impure film)"}}, "one_simulated_cycle": {"about": "Cycle 45 of rev-vdW-DF2's simulation at 250 °C, on each nm². Only the largest amounts are given.", "doses": [{"dose": "Ni(dmap)2", "gases_given_off_less_taken_up": {"H2(g)": 16, "CH3N(CH3)CH2C(CH3)O(g)": 9.0, "Ni(dmap)2(g)": -6.2, "HCN(g)": 3.4, "CH4(g)": 1.5, "CH2CO(g)": 0.5, "CO(g)": 0.47}, "left_after_its_purge": {"Ni*": 3.7, "CHCHC*": 3.2, "O*": 2.4, "NiCl*": 2.3, "Cl*": 0.26}, "change_in_solids": {"Ni(s)": 6.3, "Ni3Si(s)": -0.13}}, {"dose": "SiCl4", "gases_given_off_less_taken_up": {"SiCl4(g)": -1.0, "HCN(g)": 0.01}, "left_after_its_purge": {"Ni*": 3.7, "CHCHC*": 3.2, "NiCl2*": 2.7, "O*": 2.4, "NiCl*": 1.2, "Cl*": 0.21}, "change_in_solids": {"Ni(s)": -4.7, "Ni3Si(s)": 1.0}}, {"dose": "H2", "gases_given_off_less_taken_up": {"H2(g)": -11, "HCl(g)": 4.2, "CH3CHCH2(g)": 3.2, "H2O(g)": 2.4, "HCN(g)": 0.01, "C2H4(g)": 0.0098}, "left_after_its_purge": {"Ni*": 3.7, "NiCl*": 2.3, "Cl*": 0.26}, "change_in_solids": {"Ni(s)": 1.6}}]}, "simulated_window_up_to_400_°C": {"rev-vdW-DF2": "none", "r²SCAN+rVV10": "150, 225 and 275 to 400 °C", "optB88-vdW": "none", "RPBE": "none", "agreement": "The functionals disagree on whether there is one.", "rev-vdW-DF2, if every adsorbate crowds every other": "none", "rev-vdW-DF2, if a metal atom can join or leave the film with one halogen, as at a kink": "none", "what the precursor's own deposition leaves of each window if its carbon can also become graphite with no barrier": {"r²SCAN+rVV10": "150, 225 and 275 to 400 °C"}, "self-limited growth, without the window's other conditions": {"rev-vdW-DF2": "50 and 100 to 400 °C", "r²SCAN+rVV10": "150 to 400 °C", "optB88-vdW": "50 and 150 to 400 °C", "RPBE": "none"}}}